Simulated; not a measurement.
{"formula": "Sr2GeSe3", "space_group": "C2/c", "property": "band gap under pressure", "method": {"name": "r²SCAN+rVV10, from cells of slightly less and more volume with the shape and atoms relaxed, at 0 K", "program": "dft", "known_error": "In our tests of r²SCAN on nine mostly stiff crystals without moments, the gap's dE/d ln V was on average 1.0 eV from the measured one and its dE/dP 7 meV per GPa, though a soft crystal's error per GPa can be many times that."}, "notes": ["The remaining notes are on the crystal's structure and ground state.", "The gap in r²SCAN+rVV10 is typically 20 to 30% too narrow, by our tests."], "caution": "Some of these results are doubtful; see the notes after them.", "structure": {"cell": {"a": 13.571, "b": 6.158, "c": 8.595, "beta": 108.47}, "sites": [["Sr", "8f", 0.1687, 0.0014, 0.0843], ["Ge", "4e", 0, 0.4674, 0.25], ["Se", "4e", 0, 0.0554, 0.25], ["Se", "8f", 0.1567, 0.499, 0.5785]], "relaxed_in": "r²SCAN+rVV10", "starting_structure": "a calculated one from the Alexandria database"}, "values": {"gap_slope_with_pressure_meV_per_GPa": null, "gap_slope_with_log_volume_eV": null, "least_direct_gap_slope_with_log_volume_eV": null, "hydrostatic_bulk_modulus_GPa": 44.9}, "ground_state": {"method": "r²SCAN+rVV10", "program": "dft", "energy_above_hull_meV_per_atom": 90, "band_gap_eV": 2.42, "magnetic_order": "none"}, "notes_on_the_results": {"notes": ["With 2% less and more volume (steps of 0.02 in ln V), and the shape and atoms relaxed, the pressure changes by +0.94 and −0.86 GPa, which is a bulk modulus of 44.9 GPa. Each 1% of volume changes a by 0.30%, b by 0.36% and c by 0.34%, and the angles too.", "The r²SCAN+rVV10 gap changes by −26 meV when squeezed and by −12 meV when stretched. Those make no single slope. The squeezed side alone gives a dE/d ln V of 1.29 eV and the stretched side −0.62, and neither counts as a result.", "The least direct gap changes by −45 meV when squeezed and by +5 meV when stretched. Those make no single slope. The squeezed side alone gives a dE/d ln V of 2.25 eV and the stretched side 0.25, and neither counts as a result.", "A small strain leads to a lower energy, so the structure may be unstable, and these results are for it with its symmetry kept."]}, "run_times": {"this_property": ["r²SCAN+rVV10 relaxation in a fixed cell, 7 runs (12 atoms, 120 k-points): from 15 s to 22 s (both of those: 3 steps) on 16 vCPUs (AMD EPYC), summing to 2.2 min.", "r²SCAN+rVV10 single point with band energies, 3 runs (12 atoms, 30 k-points, bands at 50 k-points): 9 to 11 s each on 16 vCPUs (AMD EPYC), summing to 31 s.", "Together these used 44 vCPU-minutes."]}}